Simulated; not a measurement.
{"formula": "Sr3Rh4Sb4", "space_group": "I-43m", "property": "relaxed structure and formation energy", "method": {"name": "r²SCAN", "program": "dft", "known_error": "On compounds other than oxides and halides in our tests, it missed measured formation enthalpies by 0.06 eV per atom and volumes by 1.6% on average. Its competing phases and elements may have used any of our builds. Put on one zero, their energies agreed within 0.13 meV per atom in nine of ten, but about one magnetic run in fifty ended in another state."}, "notes": ["A learned potential took the relaxation's first steps, and DFT finished it. No distortion of lower symmetry was looked for, except any that an order of spins or orbitals brings, so the crystal may be unstable against one.", "The values with spin–orbit coupling rest on a further run, with no atom moved and the spins started along c. All the others leave it out.", "The hull is built from a list of measured and predicted phases of these elements, in the same method. Most of those were relaxed by a learned potential and then loosely by DFT, which in a few left the potential's cell as it was.", "In our tests the cohesive energies of 22 transition metals missed by 0.4 eV per atom on average, and a compound carries its elements' errors in proportion.", "The states at the Fermi level are averaged over about 0.1 eV.", "The formation energy is relative to fcc Sr (ferromagnetic in r²SCAN, unlike the real metal; the moments lower that metal by about 8 meV per Sr atom), fcc Rh and rhombohedral Sb.", "The magnetic orders were compared without spin–orbit coupling, which is strong on Rh, and can change which is lowest."], "caution": "Some of these results are doubtful; see the notes after them.", "values": {"formation_energy_eV_per_atom": -0.789, "energy_above_hull_meV_per_atom": 45, "cohesive_energy_eV_per_atom": 4.18, "band_gap_eV": 0.0, "states_at_fermi_level_per_eV_per_atom": 0.46, "unenhanced_sommerfeld_coefficient_mJ_per_K2_per_mol_of_atoms": 1.09, "density_g_per_cm3": 7.2, "volume_Å3_per_atom": 24.34, "magnetic_order": "ferromagnetic", "kind_of_order_is_decided_in_this_method": false, "net_moment_μB_per_formula_unit": 1.88, "formation_energy_with_spin_orbit_eV_per_atom": -0.786, "band_gap_with_spin_orbit_eV": 0.0, "states_at_fermi_level_with_spin_orbit_per_eV_per_atom": 0.5, "dimensions_of_bonding": 3, "is_polar": false, "nearest_neighbours_Å": {"Rh–Sb": 2.54, "Sr–Sb": 3.33}, "neighbours": {"Sr": "8 Sb (4 at 3.33 and 4 at 3.91 Å), 4 Rh at 3.35 Å and 4 Sr at 4.06 Å", "Rh": "4 Sb (1 at 2.54 and 3 at 2.66 Å), 3 Rh at 3.06 Å and 3 Sr at 3.35 Å", "Sb": "4 Rh (1 at 2.54 and 3 at 2.66 Å) and 6 Sr (3 at 3.33 and 3 at 3.91 Å)"}, "lowest_mixture_of_other_formulas": [{"formula": "SrRhSb", "space_group": "P2_1/c", "share_of_atoms": 0.545, "formation_energy_eV_per_atom": -0.875, "structure_is_from": "Alexandria"}, {"formula": "SrRh2Sb2", "space_group": "P4/nmm", "share_of_atoms": 0.455, "formation_energy_eV_per_atom": -0.785, "structure_is_from": "OQMD"}], "energy_above_that_mixture_meV_per_atom": 45}, "structure": {"cell": {"a": 8.12}, "sites": [["Sr", "6b", 0, 0.5, 0.5], ["Rh", "8c", 0.133, 0.133, 0.133], ["Sb", "8c", 0.3138, 0.3138, 0.3138]], "relaxed_in": "r²SCAN", "before_relaxation": {"source": "a calculated one from the Alexandria database", "space_group": "I-43m", "cell": {"a": 8.18}, "sites": [["Sr", "6b", 0, 0.5, 0.5], ["Rh", "8c", 0.1372, 0.1372, 0.1372], ["Sb", "8c", 0.3167, 0.3167, 0.3167]]}}, "notes_on_the_results": {"notes": ["Another structure of this formula, one from Alexandria in space group Immm, lies 19 meV per atom below the crystal. That structure has a formation energy of −0.809 eV per atom and 24.3 Å³ per atom, and is listed with 11 atoms in its primitive cell. On its own mesh of k-points, that structure's gap is zero in r²SCAN.", "The magnetic order is undecided, since the lowest states are too close to rank with confidence. DFT often gives a metal weak moments that the real one lacks, so this one's may not be real."]}, "run_times": {"relaxation_and_ground_state": ["The learned potential PET-MAD, first guess at the structure, which DFT may not use (11 atoms): 10 s on 4 vCPUs (Intel Xeon).", "r²SCAN single point, 8 runs: from 10 s (11 atoms, 5×5×5 k-mesh, light settings) to 47 s (11 atoms, 7×7×7 k-mesh, spin-polarised) on 4 vCPUs (Intel Xeon), summing to 3.2 min.", "r²SCAN single point, 3 runs (22 atoms, spin-polarised, light settings): from 22 s (54 k-points) to 67 s (108 k-points) on 16 vCPUs (Intel Xeon), summing to 2.3 min.", "r²SCAN relaxation, 4 runs: from 20 s (11 atoms, 6×6×6 k-mesh, spin-polarised, 4 steps) to 2.6 min (22 atoms, 96 k-points, spin-polarised, 6 steps) on 16 vCPUs (Intel Xeon), summing to 5.7 min.", "r²SCAN single point (11 atoms, 5×5×5 k-mesh, spin-polarised, light settings): 3.2 min on 4 vCPUs (Intel Xeon).", "r²SCAN single point with band energies (11 atoms, 7×7×7 k-mesh, bands at 50 k-points, spin-polarised): 33 s on 16 vCPUs (Intel Xeon).", "r²SCAN single point with band energies (11 atoms, 7×7×7 k-mesh, bands at 5 k-points, spin-polarised): 41 s on 4 vCPUs (Intel Xeon).", "r²SCAN single point with density of states (11 atoms, 4×4×4 k-mesh, 8×8×8 k-mesh for the density of states, spin-polarised): 34 s on 4 vCPUs (Intel Xeon).", "r²SCAN+SOC single point with density of states (11 atoms, 4×4×4 k-mesh, 8×8×8 k-mesh for the density of states): 65 s on 16 vCPUs (Intel Xeon).", "Together these used 3.1 vCPU-hours."]}}